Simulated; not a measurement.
{"formula": "La2ZnCoO6", "space_group": "R-3", "property": "magnetic ground state among collinear orders", "method": {"name": "r²SCAN+U (U = 2.3 eV on Co)", "program": "dft", "known_error": "On oxides and halides with a U in our tests, it told rightly whether a magnet has a net moment or is an antiferromagnet in 158 of 184, missed measured ordered moments by 0.3 μB on average, and gave an order to 10 of 11 that really have none. Its competing phases and elements may have used one too. Put on one zero, their energies agreed within 0.13 meV per atom in nine of ten, but about one magnetic run in fifty ended in another state."}, "notes": ["The moments are spins alone, and a site's is that within a sphere whose radius is about 0.4 of its atom's shortest bond.", "In our tests on oxides, the gap in r²SCAN with a U missed measured ones by 0.5 eV on average, and was about as often too wide as too narrow."], "caution": "Some of these results are doubtful; see the notes after them.", "structure": {"cell": {"a": 5.52, "c": 13.186}, "sites": [["La", "6c", 0, 0, 0.2506], ["Zn", "3a", 0, 0, 0], ["Co", "3b", 0, 0, 0.5], ["O", "18f", 0.0161, 0.449, 0.2478]], "relaxed_in": "r²SCAN+U (U = 2.3 eV on Co)", "starting_structure": "a calculated one from the Materials Project"}, "values": {"magnetic_order": "antiferromagnetic", "kind_of_order_is_decided_in_this_method": true, "net_moment_μB_per_formula_unit": 0.0, "site_moments_μB": {"Co": [1.07, -1.07]}, "list_of_orders": [{"order": "the ground state's order (spins opposed in all of the Co–Co pairs at 5.43 Å)", "energy_meV_per_magnetic_atom": -3.2}, {"order": "spins opposed in 2/3 of the Co–Co pairs at 5.43 Å", "energy_meV_per_magnetic_atom": -2.6}, {"order": "spins opposed in 1/3 of the Co–Co pairs at 5.43 Å", "energy_meV_per_magnetic_atom": -2.5}, {"order": "parallel spins", "energy_meV_per_magnetic_atom": 0}]}, "ground_state": {"method": "r²SCAN+U", "program": "dft", "energy_above_hull_meV_per_atom": 0}, "notes_on_the_results": {"notes": ["By their coarse meshes of k-points, the list's energies can be several meV off.", "Spins are opposed in all of the Co–Co pairs at 5.43 Å and in none at 5.52 Å. The spins form alternating (001) layers, 4.4 Å apart.", "This is the lowest state found from nine collinear starts. The list's distances and energies, per Co, are from rougher runs with fewer k-points, on the structure relaxed from parallel spins. With the full k-points, and relaxed only where that promised a gain, this state lies 3.1 meV per Co below parallel spins. Relaxing this order promised next to no gain, so its structure is the one to which the parallel start relaxed. The list leaves out the state without moments, which lies at +690.", "The electrons with a U may settle in several states, and this is the lowest that a search found in this cell. A run that starts from free atoms' orbitals, with high parallel spins, ends instead in a metal with moments of 2.5 μB. That lies 63 meV per atom above the lowest state that a search of the orbitals finds, with both on a starting guess that a learned potential had relaxed and DFT hadn't."]}}